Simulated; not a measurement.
{"formula": "Pb2VO2F5", "space_group": "P-1", "property": "infrared spectrum", "method": {"name": "r²SCAN, from the harmonic vibrations at Γ and the Born charges", "program": "dft", "known_error": "In our tests of r²SCAN on 200 measured infrared and Raman lines of 41 crystals, half of the frequencies were within 1.6% and nine in ten within 7%, soft ones worst, but no intensity was compared with a measurement."}, "notes": ["By symmetry, the optical modes are 30Ag, seen in Raman spectra alone; and 27Au, seen in infrared spectra alone.", "Only a few kinds of bond are examined in naming a mode's motion, so it may also stretch others.", "The lines are at their harmonic, transverse frequencies. Stability away from Γ wasn't calculated. Intensities are areas, averaged over directions and for a mole of the formula as it's written. A relative one has the largest as 100, and is null where symmetry forbids the line. Only the main shares of the kinetic energy are given.", "The values leave out spin–orbit coupling.", "The remaining notes are on the crystal's structure and ground state.", "In our tests on thirteen oxides of pentavalent V, the gap in r²SCAN was from 13% narrower than the measured one to 30% wider, and more often wider."], "values": {"infrared_active_lines": 27, "strongest_line_cm-1": 869, "its_intensity_km_per_mol": 1603, "total_intensity_km_per_mol": 5196, "highest_polar_longitudinal_frequency_cm-1": 953, "lines": [{"frequency_cm-1": 48, "symmetry": "Ag", "relative_intensity": null, "raman_active": true, "kinetic_energy": "Pb 97%"}, {"frequency_cm-1": 56, "symmetry": "Au", "relative_intensity": 5, "raman_active": false, "kinetic_energy": "Pb 73%"}, {"frequency_cm-1": 56, "symmetry": "Ag", "relative_intensity": null, "raman_active": true, "kinetic_energy": "Pb 98%"}, {"frequency_cm-1": 58, "symmetry": "Ag", "relative_intensity": null, "raman_active": true, "kinetic_energy": "Pb 97%"}, {"frequency_cm-1": 58, "symmetry": "Au", "relative_intensity": 5, "raman_active": false, "kinetic_energy": "Pb 45%, F 24%, V 18%"}, {"frequency_cm-1": 67, "symmetry": "Ag", "relative_intensity": null, "raman_active": true, "kinetic_energy": "Pb 94%"}, {"frequency_cm-1": 76, "symmetry": "Au", "relative_intensity": 13, "raman_active": false, "kinetic_energy": "Pb 45%, F 37%"}, {"frequency_cm-1": 80, "symmetry": "Au", "relative_intensity": 6, "raman_active": false, "kinetic_energy": "Pb 75%"}, {"frequency_cm-1": 88, "symmetry": "Ag", "relative_intensity": null, "raman_active": true, "kinetic_energy": "O 45%, F 43%"}, {"frequency_cm-1": 92, "symmetry": "Au", "relative_intensity": 20, "raman_active": false, "kinetic_energy": "Pb 39%, F 37%"}, {"frequency_cm-1": 99, "symmetry": "Ag", "relative_intensity": null, "raman_active": true, "kinetic_energy": "F 56%, O 25%, Pb 18%"}, {"frequency_cm-1": 103, "symmetry": "Au", "relative_intensity": 2, "raman_active": false, "kinetic_energy": "Pb 87%"}, {"frequency_cm-1": 105, "symmetry": "Ag", "relative_intensity": null, "raman_active": true, "kinetic_energy": "Pb 72%, F 16%"}, {"frequency_cm-1": 112, "symmetry": "Ag", "relative_intensity": null, "raman_active": true, "kinetic_energy": "Pb 47%, O 23%, F 21%"}, {"frequency_cm-1": 117, "symmetry": "Ag", "relative_intensity": null, "raman_active": true, "kinetic_energy": "F 52%, V 32%"}, {"frequency_cm-1": 124, "symmetry": "Ag", "relative_intensity": null, "raman_active": true, "kinetic_energy": "Pb 53%, F 21%, O 21%"}, {"frequency_cm-1": 124, "symmetry": "Au", "relative_intensity": 1, "raman_active": false, "kinetic_energy": "F 81%"}, {"frequency_cm-1": 132, "symmetry": "Au", "relative_intensity": 11, "raman_active": false, "kinetic_energy": "F 71%, O 20%"}, {"frequency_cm-1": 142, "symmetry": "Ag", "relative_intensity": null, "raman_active": true, "kinetic_energy": "F 72%"}, {"frequency_cm-1": 148, "symmetry": "Au", "relative_intensity": 2, "raman_active": false, "kinetic_energy": "F 64%, O 33%"}, {"frequency_cm-1": 163, "symmetry": "Au", "relative_intensity": 2, "raman_active": false, "kinetic_energy": "F 85%"}, {"frequency_cm-1": 168, "symmetry": "Ag", "relative_intensity": null, "raman_active": true, "kinetic_energy": "F 96%"}, {"frequency_cm-1": 173, "symmetry": "Au", "relative_intensity": 11, "raman_active": false, "kinetic_energy": "F 83%"}, {"frequency_cm-1": 184, "symmetry": "Au", "relative_intensity": 6, "raman_active": false, "kinetic_energy": "F 51%, O 46%"}, {"frequency_cm-1": 189, "symmetry": "Ag", "relative_intensity": null, "raman_active": true, "kinetic_energy": "F 53%, V 23%, O 23%"}, {"frequency_cm-1": 197, "symmetry": "Ag", "relative_intensity": null, "raman_active": true, "kinetic_energy": "F 76%, V 19%"}, {"frequency_cm-1": 204, "symmetry": "Ag", "relative_intensity": null, "raman_active": true, "kinetic_energy": "F 78%"}, {"frequency_cm-1": 207, "symmetry": "Au", "relative_intensity": 4, "raman_active": false, "kinetic_energy": "F 91%"}, {"frequency_cm-1": 220, "symmetry": "Ag", "relative_intensity": null, "raman_active": true, "kinetic_energy": "F 82%"}, {"frequency_cm-1": 225, "symmetry": "Au", "relative_intensity": 9, "raman_active": false, "kinetic_energy": "F 85%"}, {"frequency_cm-1": 240, "symmetry": "Au", "relative_intensity": 1, "raman_active": false, "kinetic_energy": "F 78%"}, {"frequency_cm-1": 242, "symmetry": "Ag", "relative_intensity": null, "raman_active": true, "kinetic_energy": "F 84%"}, {"frequency_cm-1": 248, "symmetry": "Ag", "relative_intensity": null, "raman_active": true, "kinetic_energy": "F 84%"}, {"frequency_cm-1": 262, "symmetry": "Au", "relative_intensity": 21, "raman_active": false, "kinetic_energy": "F 80%"}, {"frequency_cm-1": 265, "symmetry": "Ag", "relative_intensity": null, "raman_active": true, "kinetic_energy": "F 70%, O 21%"}, {"frequency_cm-1": 273, "symmetry": "Ag", "relative_intensity": null, "raman_active": true, "kinetic_energy": "F 94%"}, {"frequency_cm-1": 297, "symmetry": "Au", "relative_intensity": 2, "raman_active": false, "kinetic_energy": "F 77%"}, {"frequency_cm-1": 310, "symmetry": "Au", "relative_intensity": 2, "raman_active": false, "kinetic_energy": "F 50%, O 38%"}, {"frequency_cm-1": 318, "symmetry": "Ag", "relative_intensity": null, "raman_active": true, "kinetic_energy": "F 64%, O 35%"}, {"frequency_cm-1": 324, "symmetry": "Au", "relative_intensity": 5, "raman_active": false, "kinetic_energy": "F 62%, O 25%"}, {"frequency_cm-1": 340, "symmetry": "Au", "relative_intensity": 3, "raman_active": false, "kinetic_energy": "F 75%", "motion": "stretches V–F"}, {"frequency_cm-1": 344, "symmetry": "Ag", "relative_intensity": null, "raman_active": true, "kinetic_energy": "F 74%, O 22%"}, {"frequency_cm-1": 350, "symmetry": "Au", "relative_intensity": 4, "raman_active": false, "kinetic_energy": "F 91%"}, {"frequency_cm-1": 355, "symmetry": "Ag", "relative_intensity": null, "raman_active": true, "kinetic_energy": "F 69%, O 23%"}, {"frequency_cm-1": 363, "symmetry": "Au", "relative_intensity": 4, "raman_active": false, "kinetic_energy": "O 44%, F 40%, V 16%", "motion": "turns VO₂ groups"}, {"frequency_cm-1": 370, "symmetry": "Ag", "relative_intensity": null, "raman_active": true, "kinetic_energy": "F 66%, O 25%"}, {"frequency_cm-1": 378, "symmetry": "Ag", "relative_intensity": null, "raman_active": true, "kinetic_energy": "F 52%, O 42%"}, {"frequency_cm-1": 412, "symmetry": "Au", "relative_intensity": 2, "raman_active": false, "kinetic_energy": "O 72%, F 16%", "motion": "bends VO₂ groups"}, {"frequency_cm-1": 415, "symmetry": "Ag", "relative_intensity": null, "raman_active": true, "kinetic_energy": "F 48%, O 45%"}, {"frequency_cm-1": 489, "symmetry": "Ag", "relative_intensity": null, "raman_active": true, "kinetic_energy": "F 56%, V 40%", "motion": "stretches V–F"}, {"frequency_cm-1": 505, "symmetry": "Au", "relative_intensity": 34, "raman_active": false, "kinetic_energy": "F 67%, V 31%", "motion": "stretches V–F"}, {"frequency_cm-1": 523, "symmetry": "Ag", "relative_intensity": null, "raman_active": true, "kinetic_energy": "F 66%, V 24%", "motion": "stretches V–F"}, {"frequency_cm-1": 538, "symmetry": "Au", "relative_intensity": 22, "raman_active": false, "kinetic_energy": "F 69%, V 26%", "motion": "stretches V–F"}, {"frequency_cm-1": 858, "symmetry": "Ag", "relative_intensity": null, "raman_active": true, "kinetic_energy": "O 68%, V 31%", "motion": "stretches V–O antisymmetrically"}, {"frequency_cm-1": 869, "symmetry": "Au", "relative_intensity": 100, "raman_active": false, "kinetic_energy": "O 67%, V 33%", "motion": "stretches V–O antisymmetrically"}, {"frequency_cm-1": 916, "symmetry": "Au", "relative_intensity": 26, "raman_active": false, "kinetic_energy": "O 83%, V 17%", "motion": "stretches V–O symmetrically"}, {"frequency_cm-1": 930, "symmetry": "Ag", "relative_intensity": null, "raman_active": true, "kinetic_energy": "O 80%, V 19%", "motion": "stretches V–O symmetrically"}]}, "structure": {"cell": {"a": 5.738, "b": 7.319, "c": 8.232, "alpha": 100.53, "beta": 109.45, "gamma": 109.98}, "sites": [["Pb", "2i", 0.0133, 0.241, 0.3899], ["Pb", "2i", 0.2976, 0.7892, 0.2382], ["V", "2i", 0.3907, 0.3091, 0.0929], ["O", "2i", 0.0855, 0.2336, 0.0904], ["O", "2i", 0.4697, 0.8236, 0.8021], ["F", "2i", 0.1405, 0.5981, 0.4105], ["F", "2i", 0.2678, 0.015, 0.4959], ["F", "2i", 0.2715, 0.149, 0.851], ["F", "2i", 0.2863, 0.5225, 0.9563], ["F", "2i", 0.452, 0.4489, 0.703]], "relaxed_in": "r²SCAN", "starting_structure": "a measured one from the Crystallography Open Database"}, "ground_state": {"method": "r²SCAN", "program": "dft", "energy_above_hull_meV_per_atom": 0, "magnetic_order": "none"}, "notes_on_the_results": {"notes": ["The Born charges, as means over directions and each element's atoms, are 3.42 for Pb, 4.26 for V, −1.78 for O and −1.51 for F. A line's dipole needn't follow from the mean Born charges, since their principal values run from −3.79 to −0.54 for O and from −2.47 to −0.56 for F."]}, "run_times": {"this_property": ["r²SCAN DFPT Γ-point phonons, permittivity and Born charges with their ground state (20 atoms, 60 k-points, further k-points of its own for the field's response): 43 s on 16 vCPUs (AMD EPYC)."]}}